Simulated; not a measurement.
{"fragment": "CH2NC", "formula": "C2H2N", "face": "CoAl(110)", "about": "Part of a network of reactions for the thermal atomic layer deposition of CoAl on itself. The slab was cut from the crystal at rev-vdW-DF2's lattice (a = 2.839 Å), and is 6.2 Å thick, with its lowest 50% of atoms held and Al and Co outermost. It's the face that NiAl and RhAl have lowest in rev-vdW-DF2, and its surface energy is 5% above that of CoAl's own lowest, (210), at the middle of the film's range of chemical potentials. In rev-vdW-DF2's tests of this slab with Cl, CO and an adatom, a finer k-mesh than the energies' moved an energy of adsorption by up to 0.02 eV (0.8%), a wider cell (where the site was the same) by 0.006 eV (0.3%), and more held layers by 0.04 eV (1.9%), where the percentages are of those energies' mean size. The clean slab has no moment in rev-vdW-DF2, but r²SCAN+rVV10 has a magnetic state that is 41 meV an atom lower, which isn't used.", "method": "Plane-wave PAW DFT. rev-vdW-DF2 made the structures and vibrations, from starts that learned potentials proposed, and r²SCAN+rVV10, optB88-vdW and RPBE are single points on those structures. optB88-vdW is close kin to rev-vdW-DF2, so their agreement shows little, and RPBE has no dispersion, so it binds large fragments too weakly. A star marks what is adsorbed. Each fragment is alone in its cell on a clean face, where a film that grows is crowded and rough. Energies are electronic, with no zero-point energy unless they say so. The slab is Al32Co32, with its lowest 32 atoms held, in a cell of 0.91 nm² by 25 Å, with a dipole correction. Its k-mesh is 2×2 shifted for structures and 3×3 shifted for energies, which are extrapolated from a Gaussian smearing of 0.2 eV. Each energy had a search for lower electronic states. rev-vdW-DF2's also tested for a magnet, and the other methods have spin only where it found one. Free molecules and solids were relaxed in rev-vdW-DF2 too, in cells and meshes of their own, and each method has one cutoff for them and the slab. Atoms count as bonded within 1.22 times the sum of their covalent radii plus 0.1 Å, and hollows of different stacking aren't told apart. Wavenumbers are with the slab held still, so by the reduced mass the stretch of a bond to one of its atoms is too low, by up to about half where that atom is much the lighter.", "search": "The learned potential PET-MAD relaxed 112 starts, which were made by docking it at random sites. It then tried 64 changes to the lowest. Another learned potential relaxed 144 more starts. DFT relaxed 5 of the proposed structures.", "known_errors": ["Against 9 binding energies of H, O and small molecules on Ru, Rh and Ir, derived from measurements, the mean absolute error was 0.33 eV (29% of the mean size) in rev-vdW-DF2, 0.49 (43%) in r²SCAN+rVV10, 0.33 (29%) in optB88-vdW and 0.29 (25%) in RPBE. In rev-vdW-DF2, all of them were too strong. RPBE's error is mostly that of NH₃ and two alkanes, which it binds too weakly or not at all. In rev-vdW-DF2, 7 differences between them of over 0.2 eV (0.61 on average) were 25% off, and 100% had the right sign. So rev-vdW-DF2 missed our pass mark (0.2 eV and 25%, with differences under 50% off and 85% right in sign). Trends between faces are barely tested. No measured case had a halogen, a precursor or a large ligand, or was on Mo or a compound.", "A random 75 early fragments were searched again, about three times as hard and from another seed. In rev-vdW-DF2 that found a state over 0.1 eV lower (3% of a mean formation energy) in 6 of them, by at most 0.8 eV. The larger ones among them had had about 50 to 65 starts on PET-MAD, where later ones have 112."], "first_starts_that_became_something_else_on_PET-MAD": {"cyclo[CCH2N]*": 1}, "formation_energy_eV": {"reaction": "2 CH4(g) + NH3(g) → CH2NC* + 4.5 H2(g)", "rev-vdW-DF2": 2.82, "r²SCAN+rVV10": 3.2, "optB88-vdW": 2.81, "RPBE": 3.56, "range": "0.75 eV, 24% of their mean size (0.39 eV without RPBE)", "signs": "agree"}, "in_rev-vdW-DF2": {"bonded": "C to 2 Al and 2 Co", "bonds_to_the_slab_Å": {"C1–Co(s)": [1.87, 1.87], "C1–Al(s)": [2.45, 2.47]}, "own_bonds_Å": {"C1–N2": 1.28, "N2–C3": 1.28, "C3–H4": 1.09, "C3–H5": 1.1}, "bader_charge_e": -0.64, "bader_charges_e": {"C1": -0.05, "N2": -1.34, "C3": 0.64, "H4": 0.06, "H5": 0.05}, "work_function_eV": {"clean": 5.0, "with_it": 4.38}, "d_band_centre_of_the_bonded_atoms_when_clean_eV": -0.72, "largest_move_of_a_slab_atom_Å": 0.14, "wavenumbers_cm-1": "55 91 127 260 318 394 404 627 871 1120 1198 1473 1677 2965 3089", "poses_and_their_eV_above_it_on_the_structures_mesh": [["C to 2 Al and 2 Co", 0.0], ["C to 2 Al and 2 Co; N to 1 Al and 1 Co; C to 1 Co", 0.21], ["C to 2 Al and 2 Co; N to 1 Co; C to 1 Co", 0.3], ["C to 2 Al and 1 Co; C to 1 Co", 0.38], ["C to 1 Al and 1 Co; C to 1 Co", 0.39]], "structure_Å": "C1 0.00 0.00 1.22; N2 0.09 -0.06 2.50; C3 -0.43 0.31 3.61; H4 0.03 -0.02 4.55; H5 -1.32 0.95 3.64; Al(s) -1.73 1.22 -0.04; Al(s) 1.72 -1.22 -0.03; Co(s) 0.74 1.06 -0.13; Co(s) -0.75 -1.06 -0.13"}, "run_times": ["a search for a fragment's poses with the learned potential PET-MAD (69 atoms): 333 s on 16 vCPUs (Intel Xeon).", "relaxations with a learned potential, and not DFT (69 atoms): 17 s on one shared H100.", "rev-vdW-DF2 relaxation of a slab, 6 runs (64 to 69 atoms): 17 to 132 s each on 16 vCPUs (AMD EPYC).", "rev-vdW-DF2 single point on a slab, with a search for lower electronic states, 3 runs (64 to 69 atoms): 11 to 351 s each on 16 vCPUs (AMD EPYC, Intel Xeon).", "r²SCAN+rVV10 single point on a slab, with a search for lower electronic states, 2 runs (64 to 69 atoms): 66 to 126 s each on 16 vCPUs (AMD EPYC).", "optB88-vdW single point on a slab, with a search for lower electronic states, 2 runs (64 to 69 atoms): 23 to 45 s each on 16 vCPUs (AMD EPYC).", "RPBE single point on a slab, with a search for lower electronic states, 2 runs (64 to 69 atoms): 18 to 28 s each on 16 vCPUs (AMD EPYC).", "rev-vdW-DF2 force constants of an adsorbate by finite differences in the DFT code (69 atoms): 328 s on 16 vCPUs (AMD EPYC)."]}